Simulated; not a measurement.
{"formula": "PaIrS4", "space_group": "Cccm", "property": "spin–orbit splittings at the band edges", "method": {"name": "r²SCAN with spin–orbit coupling", "program": "dft", "known_error": "In our tests on 11 semiconductors with no atom heavier than tellurium, r²SCAN's split-off energies were typically 5% under the measured ones (in Carrier and Wei, arXiv:cond-mat/0403409), while its gaps are usually too narrow, and its spin splittings have had only one test against measurement (Sakano et al., arXiv:1205.3005)."}, "notes": ["The bands, and so the gap, were made self-consistent with spin–orbit coupling, with no atom moved.", "The crystal has an inversion, which with time reversal keeps every level twofold, so no band's spins are split.", "The remaining notes are on the crystal's structure and ground state.", "Few compounds of Pa have been made, so a missing competing phase is likelier than usual."], "values": {"r²SCAN_gap_without_the_coupling_eV": 0.92, "r²SCAN_gap_with_the_coupling_eV": 0.96, "valence_top_at": "Γ", "conduction_bottom_at": "Γ", "valence_spin_splitting_meV": 0, "valence_spin_splitting_coefficient_α_eV_Å": 0, "conduction_spin_splitting_meV": 0, "conduction_spin_splitting_coefficient_α_eV_Å": 0}, "structure": {"cell": {"a": 7.687, "b": 9.59, "c": 7.274}, "sites": [["Pa", "4e", 0.25, 0.25, 0], ["Ir", "4a", 0, 0, 0.25], ["S", "8h", 0, 0.2532, 0.25], ["S", "8l", 0.2047, 0.9797, 0]], "relaxed_in": "r²SCAN", "starting_structure": "a calculated one from the Alexandria database"}, "ground_state": {"method": "r²SCAN", "program": "dft", "energy_above_hull_meV_per_atom": 33, "magnetic_order": "none"}, "notes_on_the_results": {"notes": ["Without the coupling, neither edge is a threefold level that lies clear of the other bands, so no split-off energy is given.", "The remaining notes are on the crystal's structure and ground state.", "At its size, the gap in r²SCAN is typically 20 to 40% too narrow, by our tests, and can be under half the real one."]}, "run_times": {"this_property": ["r²SCAN+SOC single point with band energies (12 atoms, 60 k-points, with a search for the band edges over many further k-points): 16 s on 16 vCPUs (Intel Xeon)."]}}